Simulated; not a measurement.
{"film": "amorphous Ga–Zn oxide (Ga:Zn = 2:1)", "defect": "one added Cl", "series": "Added Cl atoms in amorphous Ga–Zn oxide (Ga:Zn = 2:1), from site to site", "method": "Plane-wave PAW DFT in our DFT code, at the one k-point (¼, ¼, ¼) and at the film's own fixed lattice. r²SCAN found the structures, with the middle of a smooth cutoff at 330 eV in the searches and then at 540 eV. HSE06, DD-PBE0 and HISS are single points at those structures, at 510 eV. DD-PBE0 has 1/ε∞ = 0.313 of exact exchange, by the film's calculated ε∞, and HISS is a double range-separated hybrid. An even number of electrons was relaxed without spin, and then tested for a lower magnetic state in r²SCAN, but not in the hybrids. \"HSE06, relaxed\" is no single point, but has each structure converged again in HSE06. At each charge DFT relaxed starting structures about the site. Where a first round of those gave a form of the wanted sort, with an even number of electrons, a learned potential proposed more. The lowest form of that sort was taken, which needn't be the lowest in the cell. Where hops were searched, it then settled, step by step, into any lower minimum that it reaches with its charge kept, either over less than 0.2 eV or, if that minimum is no hop away, by a way no higher than its lowest hop. The film wasn't annealed about it. Only the ion Cl⁻ was searched, between the film's atoms or in the place of an O that it pushes out. The first starts lay within about 3.5 Å of the chosen O, and were followed wherever they relaxed to. A formation energy has the Fermi level at the same method's conduction edge, counts Cl from ½Cl₂ at rest, and has Kumagai and Oba's correction for a charge's images. The edges are from a 2×2×2 mesh through Γ. Electrons that spread over more than a quarter of the atoms are the band's, and give no value. Atoms' charges and spins, lengths and harmonic wavenumbers are r²SCAN's, the last with all but the defect's own atoms held. A free energy adds the ideal gases, those atoms' modes and an O₂'s spin states, less the chosen O's three modes for each O of the film that those atoms include or replace, and no other change in the film's vibrations or edges. To see whether the glass itself had relaxed, each of r²SCAN's forms was undone and relaxed, which can miss a gain. A form one hop away wasn't, and may include one. It's the end of a hop that was recorded, and others may end lower. In, Ga and Zn count as bonded to O, F or N within 2.65, 2.35 and 2.5 Å, and to Cl within 0.35 more. Two anions are bonded within 2.1 Å, or 2.3 with Cl. A metal's count of O leaves out an added O₂. Its bond to O is broken or made if it passes that length by 0.15 Å on both sides. Coordinates are in Å from the middle of the defect's anions, or from the O that has most of a lone hole, as are a form's distances to the chosen site and to other forms. The film's change leaves out any atom that is added or taken out, with its bonds.", "film's_making": "The film is modelled by 8 cubic, periodic and stoichiometric cells of 168 atoms, with no surface and no hydrogen of their own. A learned potential cooled each from a melt, at 10 K/ps from 1,900 to 700 K, at no pressure. r²SCAN relaxed the cells to zero pressure, though a cube keeps a shear stress of about 1 GPa, and aged them: it put a vacancy (neutral, and +2) or a proton at each O, or a hydride beside each metal atom, relaxed, undid that and relaxed again, and kept any form that was over 0.04 eV lower with no O–O or metal–metal bond. A wider search can still find lower ones. A sputtered or ALD film isn't made so, and its structure may differ.", "known_errors": "At 30 sites of ten such defects in three compositions, r²SCAN's search was repeated with up to twice the starts and other random shakes. Of their 55 forms, 51 kept their energy within 0.05 eV. The other four differed by 0.3 to 0.5 eV (20 to 35% of r²SCAN's mean gap), two each way, so a search can miss a lower form. In cells four times as large, relaxed again in r²SCAN at the lower cutoff and with no new search, 55 formation energies moved by 0.13 eV, and 39 levels by 0.12 (root mean squares; both about 9% of that gap). Those of charged added O, of two holes and of two trapped electrons moved by up to 0.5. At the same structures, 16 r²SCAN levels differed in VASP by 0.04 eV, and 47 formation energies by 0.08 (root mean squares; 3 and 6% of that gap).", "lab_check": "No energy or level of this defect in an amorphous film was compared with a measurement, so those and their trends with composition are unchecked. In crystals, the enthalpies of making ZnCl₂, GaCl₃ and InCl₃ from their metals' oxides and Cl₂, with O₂ given off, were compared with measured ones, at 298 K and with r²SCAN's harmonic modes. HSE06's were 0.06 eV off for each Cl (a root mean square; 25% of these small enthalpies), within our bar of 0.2 eV, r²SCAN's 28%, DD-PBE0's 24% and HISS's 9%. HSE06's changes between metals were off by 12% of the measured changes, within our bar of 50%. None has dispersion, which would lower these open crystals, so errors may cancel there. HSE06's gap of amorphous InGaZnO₄ is 21% under measured ones, and DD-PBE0's and HISS's are 8 to 9% over.", "cell": {"atoms": "Ga48 Zn24 O96", "side_Å": 12.94, "film's_density_g/cm³": 5.08}, "site": "cell 8, site 138, an O that was chosen at random, apart from its cell's others, though its defect then led to a lower form of the cell", "cell's_gap_eV": {"r²SCAN": 1.85, "HSE06": 3.09, "DD-PBE0": 4.43, "HISS": 4.01, "HSE06, relaxed": 3.12}, "calculated_static_permittivity_in_the_correction": 10.4, "charges": [{"charge": "−1", "starting_structures": "63", "it_is": "a chloride ion", "its_anions": [{"atom": "Cl", "its_metals_(and_how_many_O_each_has)": "Zn at 2.48 Å (4 O), Zn at 2.56 Å (3 O), Ga at 2.70 Å (4 O), Zn at 2.77 Å (4 O)", "Bader_charge_e": -0.69}], "from_the_chosen_site_Å": 6.37, "film's_change": {"furthest_move": "Zn by 0.84 Å", "move_over_0.5_Å": "2 Zn and 1 O", "bonds_broken": "2 Zn–O", "bonds_made": "1 Zn–O"}, "atoms_within_3.5_Å_xyz": "Cl 0.00 0.00 0.00; Zn 2.48 0.04 -0.09; Zn -1.19 -1.16 1.95; Ga -2.42 1.18 -0.19; Zn 0.72 2.43 -1.12; O -2.63 -0.18 1.08; O -1.32 2.50 -0.96; O 2.24 0.29 1.99; O 2.06 1.16 -1.94; O 0.07 -2.73 -1.73; O 2.66 -1.86 -0.49; O -0.71 -3.01 1.40; O -0.52 -0.19 -3.39; Ga -1.17 -1.79 -2.76; Ga 1.00 0.40 3.33", "its_own_atoms'_wavenumbers_cm⁻¹": [222, 178, 123], "formation_energy_eV": {"r²SCAN": -2.01, "HSE06": -1.93, "DD-PBE0": -2.54, "HISS": -2.4, "HSE06, relaxed": -1.95}, "of_which_the_images'_correction_in_r²SCAN_eV": 0.12, "to_add_for_a_free_energy_eV": {"against": "1 bar of Cl₂", "100 °C": 0.33}}], "notes": ["Adding this defect and undoing it lowered the cell by 0.25 eV in r²SCAN, so the search began again from the lower cell, in which the chosen O may have moved, and all values are counted from that."], "note_on_the_runs": "A run of rough relaxations has up to four, with the time of all and the steps of the longest.", "run_times": ["rough r²SCAN relaxations of a search, in our DFT code, 40 runs (168 to 169 atoms): 62 to 1,620 s each on 4 vCPUs (AMD EPYC, Intel Xeon).", "relaxations with a learned potential, and not DFT, 2 runs (169 atoms): 6 to 8 s each on one shared H100.", "r²SCAN relaxation and single point, in our DFT code, 3 runs (168 to 169 atoms): 191 to 298 s each on 8 vCPUs (AMD EPYC, Intel Xeon).", "single points in HSE06, DD-PBE0, HISS, with the search for lower states, in our DFT code, 2 runs (168 to 169 atoms): 42 to 55 s each on one H100.", "HSE06 relaxation and single point, in our DFT code, 2 runs (168 to 169 atoms): 21 to 27 s each on one H100.", "r²SCAN force constants by finite differences, in our DFT code, 2 runs (168 to 169 atoms): 227 to 274 s each on 8 vCPUs (AMD EPYC).", "the molecule Cl₂ in each method, with its modes, in our DFT code (2 atoms): 270 s on 8 vCPUs (Intel Xeon).", "single points in r²SCAN, HSE06, DD-PBE0, HISS, with the search for lower states, in our DFT code (168 atoms): 135 s on one H100.", "single points in HSE06, with the search for lower states, in our DFT code (168 atoms): 39 s on one H100."]}